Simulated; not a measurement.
{"series": "Ti through openings in monolayer 1H-TaS₂", "what_changes": "the opening", "about": "These values are gathered from the members' own records, and the series may have further members that aren't given here. A pair of members is compared in the methods that have both. The methods disagree on it if two put it in opposite orders, each by more than any stated margin, and it's otherwise too close to tell if one is within that margin. Signs are counted likewise. A percentage is null where the mean size is within the margin. Agreement between methods doesn't show that they're right.", "quantities": [{"quantity": "the barrier for one neutral atom to pass through, from where it lands on the upper face (0 where it falls into the opening; a low one can hide a deep trap, as it leaves out the energy to get away), in eV", "methods_and_checks": ["Plane-wave PAW DFT in our DFT code, on a neutral, free-standing sheet. r²SCAN+rVV10 (in TaS₂ and NbS₂, rev-vdW-DF2) relaxed the minima and paths, which the learned potential PET-MAD-S 1.6 proposed, and the other functionals are single points at its structures. The barriers are unchecked, as we found no measured one for a metal's passage through a known opening. Against related measurements, mostly on supported sheets or bulk crystals, r²SCAN+rVV10 missed two of our marks. Taking a top under the free atom's energy plus 0.3 eV as passable, it gave 4 of 5 reported outcomes (3 of them inferred with DFT's help), but not the only one that was blocked, Au at bilayer silica. For K on graphene it gave a binding 46% (0.46 eV) stronger, and a height just over 7% lower, than those on graphite, against marks of 25% and 7%. It met our marks on 6 bond lengths in graphene's holes (1.2% off on average; 4 are EXAFS fits of N-doped carbon powders) and on adatoms' sites and magnetism (5 of 6 right, but not Co's site). The search can miss a lower path or minimum. A second one, with other random starts and twice the effort, moved 5 of 58 random cases' barriers by over 0.1 eV: one down by 0.4 eV (53%), and four up by 8 to 14%. Another learned potential led DFT to a barrier over 0.1 eV lower in 2 of 27 (by 4 to 5%), and to such a deeper minimum in 1 of 28 (by 7% of its binding). Cells about twice as large moved 10 barriers by 0.05 eV on average (1.5% of their mean, but 45% of the smallest), and their binding energies by up to 7%, though the cases that depend most on the k-mesh weren't among them. In 4 cases VASP, on the same structures, differed by up to 0.02 eV in the barrier (at most 8%) and up to 0.13 eV in the binding energy (29% of that one)."], "members": [{"member": "O in place of one S of the upper face", "rev-vdW-DF2": 3.41, "r²SCAN+rVV10": 3.58, "RPBE": 3.39}, {"member": "no defect", "rev-vdW-DF2": 3.58, "r²SCAN+rVV10": 3.84, "RPBE": 3.64}, {"member": "one S vacancy in the upper face", "rev-vdW-DF2": 2.39, "r²SCAN+rVV10": 2.48, "RPBE": 2.22}, {"member": "one Ta vacancy", "note": "From above the atom relaxes as far as it does from below, so no barrier was found on the way in. What holds it back is the depth of its minimum. Another drop stopped further out, at a height of 2.4 Å and 3.9 eV higher in rev-vdW-DF2, and the hop in from there wasn't climbed. In rev-vdW-DF2 the opening holds the atom 4.6 eV more tightly than the perfect sheet does, so getting away costs more than passing.", "rev-vdW-DF2": 0.0}, {"member": "two S vacancies, one in each face and as close as they can be", "rev-vdW-DF2": 2.83, "r²SCAN+rVV10": 3.03, "RPBE": 3.09}], "agreement": {"margin": 0.1, "all methods": {"on_each_member's_sign": {"agree": 4, "disagree": 0}, "on_each_pair's_order": {"agree": 6, "disagree": 0}}, "r²SCAN+rVV10 against rev-vdW-DF2": {"on_each_member's_sign": {"agree": 4, "disagree": 0}, "on_each_pair's_order": {"agree": 6, "disagree": 0}, "mean_difference": 0.18, "mean_absolute_difference_as_percent_of_the_mean_size": 5.9, "mean_absolute_difference_in_changes_between_members_as_percent_of_their_mean_size": 13.0}, "RPBE against rev-vdW-DF2": {"on_each_member's_sign": {"agree": 4, "disagree": 0}, "on_each_pair's_order": {"agree": 6, "disagree": 0}, "mean_difference": 0.0325, "mean_absolute_difference_as_percent_of_the_mean_size": 4.2, "mean_absolute_difference_in_changes_between_members_as_percent_of_their_mean_size": 33.0}}}, {"quantity": "the atom's binding energy in the deepest minimum that was found at the opening with the sheet's atoms in their places, from the free atom (positive where it binds), in eV", "methods_and_checks": ["Plane-wave PAW DFT in our DFT code, on a neutral, free-standing sheet. r²SCAN+rVV10 (in TaS₂ and NbS₂, rev-vdW-DF2) relaxed the minima and paths, which the learned potential PET-MAD-S 1.6 proposed, and the other functionals are single points at its structures. The barriers are unchecked, as we found no measured one for a metal's passage through a known opening. Against related measurements, mostly on supported sheets or bulk crystals, r²SCAN+rVV10 missed two of our marks. Taking a top under the free atom's energy plus 0.3 eV as passable, it gave 4 of 5 reported outcomes (3 of them inferred with DFT's help), but not the only one that was blocked, Au at bilayer silica. For K on graphene it gave a binding 46% (0.46 eV) stronger, and a height just over 7% lower, than those on graphite, against marks of 25% and 7%. It met our marks on 6 bond lengths in graphene's holes (1.2% off on average; 4 are EXAFS fits of N-doped carbon powders) and on adatoms' sites and magnetism (5 of 6 right, but not Co's site). The search can miss a lower path or minimum. A second one, with other random starts and twice the effort, moved 5 of 58 random cases' barriers by over 0.1 eV: one down by 0.4 eV (53%), and four up by 8 to 14%. Another learned potential led DFT to a barrier over 0.1 eV lower in 2 of 27 (by 4 to 5%), and to such a deeper minimum in 1 of 28 (by 7% of its binding). Cells about twice as large moved 10 barriers by 0.05 eV on average (1.5% of their mean, but 45% of the smallest), and their binding energies by up to 7%, though the cases that depend most on the k-mesh weren't among them. In 4 cases VASP, on the same structures, differed by up to 0.02 eV in the barrier (at most 8%) and up to 0.13 eV in the binding energy (29% of that one)."], "members": [{"member": "O in place of one S of the upper face", "rev-vdW-DF2": 7.01, "r²SCAN+rVV10": 6.38, "RPBE": 6.19}, {"member": "no defect", "rev-vdW-DF2": 6.58, "r²SCAN+rVV10": 5.79, "RPBE": 5.79}, {"member": "one S vacancy in the upper face", "rev-vdW-DF2": 5.77, "r²SCAN+rVV10": 5.29, "RPBE": 5.07}, {"member": "one Ta vacancy", "rev-vdW-DF2": 11.14, "r²SCAN+rVV10": 11.08, "RPBE": 10.43}, {"member": "two S vacancies, one in each face and as close as they can be", "rev-vdW-DF2": 6.12, "r²SCAN+rVV10": 5.64, "RPBE": 5.4}], "agreement": {"margin": 0.1, "all methods": {"on_each_member's_sign": {"agree": 5, "disagree": 0}, "on_each_pair's_order": {"agree": 10, "disagree": 0}}, "r²SCAN+rVV10 against rev-vdW-DF2": {"on_each_member's_sign": {"agree": 5, "disagree": 0}, "on_each_pair's_order": {"agree": 10, "disagree": 0}, "mean_difference": -0.488, "mean_absolute_difference_as_percent_of_the_mean_size": 6.7, "mean_absolute_difference_in_changes_between_members_as_percent_of_their_mean_size": 13.8}, "RPBE against rev-vdW-DF2": {"on_each_member's_sign": {"agree": 5, "disagree": 0}, "on_each_pair's_order": {"agree": 10, "disagree": 0}, "mean_difference": -0.748, "mean_absolute_difference_as_percent_of_the_mean_size": 10.2, "mean_absolute_difference_in_changes_between_members_as_percent_of_their_mean_size": 2.8}}}]}